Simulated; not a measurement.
{"formula": "Tl2HgPuSe4", "space_group": "P2/m", "property": "relaxed structure and formation energy", "method": {"name": "r²SCAN+rVV10", "program": "dft", "known_error": "On compounds of Pa to Cm in our tests, with or without rVV10, it missed over 50 measured formation enthalpies by 0.07 to 0.08 eV per atom and 147 volumes by 2.2% on average."}, "notes": ["A learned potential took the relaxation's first steps, and DFT finished it. No distortion of lower symmetry was looked for, except any that an order of spins or orbitals brings, so the crystal may be unstable against one.", "The values with spin–orbit coupling rest on a further run, with no atom moved and the spins started along c. All the others leave it out. With Pa to Cm we haven't tested the coupling's effect on the formation energy against measurement, and it can differ much between functionals and between programs.", "The hull is built from a list of measured and predicted phases of these elements, in the same method. Most of those were relaxed by a learned potential and then loosely by DFT, which in a few left the potential's cell as it was.", "In our tests the cohesive energies of Th to Cm missed by up to 1 eV per atom.", "Without spin–orbit coupling, which lowers free atoms of Tl, Pb, Bi and Po, the cohesive energy is too high.", "The density takes Pu's mass number as 244.", "A label such as Tl1 counts that element's sites, in the structure's order.", "Our list of phases has no other structure of this formula, so none was compared.", "A partly filled 5f shell has several states in r²SCAN, and a calculation can end in one that is up to 0.1 eV per atom above the lowest, with another gap and another ranking of the magnetic orders.", "The moments on plutonium are the spins alone, without the orbital moment, which opposes the spin and is usually as large or larger. The real moments on plutonium, and their order, may be quite different, or they may vanish. With five 5f electrons plutonium's real moment is about 1 μB at most, and with six it is zero, so a larger spin here doesn't mean a larger real moment.", "Plutonium has no stable isotope, so this crystal is radioactive.", "r²SCAN+rVV10 can choose the wrong magnetic order, or give one to a crystal that really has none."], "caution": "Some of these results are doubtful; see the notes after them.", "structure": {"cell": {"a": 7.101, "b": 4.151, "c": 8.037, "beta": 109.32}, "sites": [["Tl", "1a", 0, 0, 0], ["Tl", "1e", 0.5, 0.5, 0], ["Hg", "1f", 0, 0.5, 0.5], ["Pu", "1g", 0.5, 0, 0.5], ["Se", "2m", 0.2376, 0, 0.7045], ["Se", "2n", 0.2779, 0.5, 0.2815]], "relaxed_in": "r²SCAN+rVV10", "before_relaxation": {"source": "a calculated one from the Alexandria database", "space_group": "P2/m", "cell": {"a": 7.389, "b": 4.175, "c": 8.069, "beta": 110.19}, "sites": [["Tl", "1a", 0, 0, 0], ["Tl", "1e", 0.5, 0.5, 0], ["Hg", "1f", 0, 0.5, 0.5], ["Pu", "1g", 0.5, 0, 0.5], ["Se", "2m", 0.2373, 0, 0.698], ["Se", "2n", 0.2882, 0.5, 0.2822]]}}, "values": {"formation_energy_eV_per_atom": -0.804, "energy_above_hull_meV_per_atom": 59, "cohesive_energy_eV_per_atom": 3.3, "band_gap_eV": 0.12, "gap_is_direct": false, "least_direct_gap_eV": 0.15, "density_g_per_cm3": 8.69, "volume_Å3_per_atom": 27.95, "magnetic_order": "antiferromagnetic", "kind_of_order_is_decided_in_this_method": true, "net_moment_μB_per_formula_unit": 0.0, "formation_energy_with_spin_orbit_eV_per_atom": -0.775, "band_gap_with_spin_orbit_eV": 0.12, "dimensions_of_bonding": 3, "is_polar": false, "nearest_neighbours_Å": {"Hg–Se": 2.83, "Pu–Se": 2.84, "Tl–Se": 3.16}, "neighbours": {"Tl1": "6 Se (4 at 3.22 and 2 at 3.34 Å) [TlSe₆ octahedron, angles 80 to 100°]", "Tl2": "6 Se (2 at 3.16 and 4 at 3.24 Å) [TlSe₆ octahedron, angles 77 to 103°]", "Hg": "6 Se (4 at 2.83 and 2 at 3.04 Å) [HgSe₆ octahedron, angles 86 to 94°]", "Pu": "6 Se (4 at 2.84 and 2 at 2.86 Å) [PuSe₆ octahedron, angles 86 to 94°]", "Se1": "2 Hg at 2.83 Å, 1 Pu at 2.86 Å and 3 Tl (2 at 3.24 and 1 at 3.34 Å)", "Se2": "2 Pu at 2.84 Å, 1 Hg at 3.04 Å and 3 Tl (1 at 3.16 and 2 at 3.22 Å)"}, "lowest_mixture_of_other_formulas": [{"formula": "Tl2Hg3Se4", "space_group": "C2/c", "share_of_atoms": 0.375, "formation_energy_eV_per_atom": -0.333, "structure_is_from": "the Materials Project"}, {"formula": "Tl4PuSe4", "space_group": "C2/m", "share_of_atoms": 0.375, "formation_energy_eV_per_atom": -0.864, "structure_is_from": "Alexandria"}, {"formula": "PuSe2", "space_group": "P2_1/c", "share_of_atoms": 0.25, "formation_energy_eV_per_atom": -1.658, "structure_is_by_analogy": true}], "energy_above_that_mixture_meV_per_atom": 59}, "notes_on_the_results": {"notes": ["Through its 6 Se, Tl1 shares edges with 6 Tl, 4 Hg and 2 Pu, and corners with 6 Pu. Through its 6 Se, Tl2 shares edges with 6 Tl, 2 Hg and 4 Pu, and corners with 6 Hg. Through its 6 Se, Hg shares edges with 6 Tl, 2 Hg and 4 Pu, and corners with 6 Tl. Through its 6 Se, Pu shares edges with 6 Tl, 4 Hg and 2 Pu, and corners with 6 Tl.", "The formation energy is relative to hcp Tl, solid Hg, distorted δ-Pu (not its usual form, antiferromagnetic in r²SCAN+rVV10, unlike the real metal) and trigonal Se.", "Against the structure on which the magnetic orders were first compared, the lowest one's relaxation strains the crystal by up to 1.8%.", "Its gap is called direct or indirect in the zone of the magnetic cell, which is twice as large as the crystal's primitive cell and folds its bands. r²SCAN puts the filled 5f levels of plutonium too high and the empty ones too low, so the real gap may be much wider than r²SCAN's.", "Spin–orbit coupling changes the gap by at most a third, and on average narrows the direct gaps by under a third of the least one, so the bands are taken not to be inverted by it.", "A run with spin–orbit coupling can settle in several states, so it was started both afresh and from the saved density of a run without the coupling. The start from the density gives the values with the coupling, since it ended 101 meV per Pu atom below the fresh start, which had no gap, or one under 0.05 eV. These starts can't rule out a still lower state. Each run that read the density was on the DFT code, and its time includes a repeat of the run that saved it."]}, "run_times": {"relaxation_and_ground_state": ["The learned potential PET-OMat, first guess at the structure, which DFT may not use (8 atoms): 14 s on 4 vCPUs (Intel Xeon).", "r²SCAN+rVV10 single point (8 atoms, 48 k-points, spin-polarised): 2.6 min on 4 vCPUs (Intel Xeon).", "r²SCAN+rVV10 single point, 10 runs (spin-polarised, light settings): from 44 s (8 atoms, 144 k-points) to 2.8 min (16 atoms, 72 k-points) on 16 vCPUs, summing to 14 min.", "r²SCAN+rVV10 relaxation, 8 runs (spin-polarised): from 88 s (16 atoms, 220 k-points, 2 steps) to 9.5 min (8 atoms, 440 k-points, 6 steps) on 16 vCPUs, summing to 42 min.", "r²SCAN+rVV10 single point with band energies, 4 runs (16 atoms, spin-polarised): from 68 s (220 k-points, bands at 70 k-points) to 3.9 min (220 k-points, bands at 45 k-points) on 16 vCPUs, summing to 7.6 min.", "r²SCAN+rVV10+SOC single point with band energies (16 atoms, 30 k-points, bands at 13 k-points): 12 min on 16 vCPUs (Intel Xeon).", "r²SCAN+rVV10+SOC single point with band energies, 2 runs (16 atoms, 30 k-points): 32 min (bands at 13 k-points) and 2.4 h (with a search for the band edges over many further k-points) on 4 vCPUs (Intel Xeon).", "Together these used 32 vCPU-hours."]}}